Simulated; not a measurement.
{"material": "Fm-3m CoSi₂(111) on P6₃/mmc Ru(0001)", "family": "joints between two conductors", "design": {"substrate": "Ru", "film": "CoSi2", "fit": 1}, "method": "One abrupt interface between two stoichiometric slabs in vacuum, at 0 K, with the film strained to the substrate. Indices are on the axes of each space group's standard setting. Each crystal was relaxed beforehand in r²SCAN+rVV10 in VASP. The learned potential PET-MAD ranked its faces and endings, and with D3 chose the arrangement, and but for magnetic metals and some other magnets set the film's thinning and inner displacements and each slab's far face, which DFT holds as they are. r²SCAN+rVV10 in our DFT code (PAW, 480 eV, dipole correction) relaxed up to 6 Å on each side of the interface, and the same atoms of each slab alone, for up to three pairs of endings. The values are those of the pair with the highest work of separation less the cost of its two cuts, which is the potential's less what the bare slabs gain in DFT.", "check_against_measurements": {"summary": "The works were compared with published values for 30 pairs. The 6 pairs of solid elements, whose values rest on estimated surface energies, were 0.27 J/m² off (root mean square), but the 24 of a metal on a carbide, nitride or boride, mostly measured as liquid drops and then raised by 28% (the median by which the solid metals' calculated surface energies exceed their liquids' measured surface tensions), were 1.3 J/m² too high on average, and their differences hardly beat predicting none (1.15 against 1.26 J/m²). The work functions of 41 faces, nearly all of elements, were 0.31 eV off, and 0.11 eV too low on average. Works between other compounds, and the distance, are unchecked. About a fifth of the library was added after this comparison: most of its magnets, ordered alloys and semimetals, every crystal of over 24 atoms, and those with Pr, Nd or a noble gas.", "properties": {"work of separation": {"bar": "missed, with an error in a change of 1.18 J/m², against a bar of 0.45 and 1.44 for predicting no change", "least_change_taken_as_resolved": "1.45 J/m²"}, "contact potential": {"bar": "missed, with an error in a change of 0.41 eV, against a bar of 0.30 and 0.82 for predicting no change", "least_change_taken_as_resolved": "0.45 eV"}}}, "warnings": ["Nothing tests how far the two crystals would react in time, or whether this interface could be grown. Other faces, endings or oxygen contents can give very different values."], "substrate": {"formula": "Ru", "space_group": "P6_3/mmc", "lattice_lengths_A": [2.699, 2.699, 4.267], "face": "(0001)", "cells_in_the_ending": 1, "outer_planes_before_relaxing": "Ru, Ru at 2.1 Å", "bare_work_function_eV": 5.14}, "film": {"formula": "CoSi2", "space_group": "Fm-3m", "lattice_lengths_A": [5.308, 5.308, 5.308], "face": "(111)", "cells_in_the_ending": 1, "outer_planes_before_relaxing": "Si, Co at 0.8 Å, Si at 1.5 Å", "on_the_relaxed_bare_face": "each element's outermost atom lies at a depth of 0.0 Å for Si and 0.7 Å for Co", "note": "The lattice lengths are the unstrained crystal's, and the bare levels the strained film's.", "bare_work_function_eV": 5.24}, "fit": "7 cells of CoSi₂(111) on 13 of Ru(0001), with [12-3] along [7-5-20], in 82.0 Å² and 162 atoms; the film is strained by −2.0% and −2.0% in the plane and +1.7% along its normal", "values": {"work_of_separation_J_per_m2": 4.39, "shortest_distance_across_A": 2.28, "contact_potential_eV": 0.1}, "standard_errors": {}, "definitions": {"work_of_separation_J_per_m2": "The energy to part the interface into two relaxed slabs, with the film still strained.", "shortest_distance_across_A": "The shortest distance between an atom of the substrate and one of the film.", "contact_potential_eV": "The film's work function less the substrate's, on the bare faces that join."}, "search": ["the learned potential PET-MAD, with D3's dispersion, relaxed 32 placings, and has a work of separation of 4.39 J/m² for this one", "Ru ends, before relaxing and in one cell of its face, in Ru, Ru at 2.1 Å", "CoSi₂ ends, before relaxing and in one cell of its face, in Si, Co at 0.8 Å, Si at 1.5 Å"], "other_endings": [], "bonding": "shortest distance across 2.28 Å (Si–Ru, the film's atom first); contacts within 1.17 times their covalent radii and 0.7 Å of both atoms' shortest: Si–Ru 30.5 per nm² at 2.28–2.92 Å, Co–Ru 18.3 per nm² at 2.72–2.86 Å", "structure": {"cell_A": [[-2.699, 9.35, 0.0], [-6.748, -7.013, 0.0], [0.0, 0.0, 38.4]], "symbols": "Ru Ru Ru Ru Ru Ru Ru Ru Ru Ru Ru Ru Ru Ru Ru Ru Ru Ru Ru Ru Ru Ru Ru Ru Ru Ru Ru Ru Ru Ru Ru Ru Ru Ru Ru Ru Ru Ru Ru Ru Ru Ru Ru Ru Ru Ru Ru Ru Ru Ru Ru Ru Ru Ru Ru Ru Ru Ru Ru Ru Ru Ru Ru Ru Ru Ru Ru Ru Ru Ru Ru Ru Ru Ru Ru Ru Ru Ru Si Co Si Si Co Si Si Co Si Si Co Si Si Co Si Si Co Si Si Co Si Si Co Si Si Co Si Si Co Si Si Co Si Si Co Si Si Co Si Si Co Si Si Co Si Si Co Si Si Co Si Si Co Si Si Co Si Si Co Si Si Co Si Si Co Si Si Co Si Si Co Si Si Co Si Si Co Si Si Co Si Si Co Si", "substrate_atoms": 78, "positions_from_the_learned_potential_A": [[-5.4, -3.12, 7.61], [-4.05, -3.9, 9.66], [-5.4, -3.12, 11.82], [-4.04, -3.9, 13.95], [-5.42, -3.15, 16.06], [-4.05, -3.84, 18.2], [-6.75, -0.78, 7.61], [-5.4, -1.56, 9.66], [-6.75, -0.78, 11.82], [-5.41, -1.58, 13.91], [-6.77, -0.78, 15.96], [-5.42, -1.48, 18.0], [-8.1, 1.56, 7.61], [-6.75, 0.78, 9.66], [-8.1, 1.56, 11.82], [-6.76, 0.8, 13.91], [-8.11, 1.59, 16.06], [-6.67, 0.76, 18.0], [-4.05, -0.78, 7.61], [-2.7, -1.56, 9.66], [-4.05, -0.78, 11.82], [-2.68, -1.58, 13.93], [-4.03, -0.8, 15.96], [-2.77, -1.61, 18.13], [-5.4, 1.56, 7.61], [-4.05, 0.78, 9.66], [-5.4, 1.56, 11.82], [-4.03, 0.78, 13.91], [-5.39, 1.58, 15.96], [-4.11, 0.72, 18.0], [-6.75, 3.89, 7.61], [-5.4, 3.12, 9.66], [-6.75, 3.89, 11.82], [-5.39, 3.15, 13.93], [-6.75, 3.9, 16.12], [-5.32, 3.08, 18.13], [-2.7, 1.56, 7.61], [-1.35, 0.78, 9.66], [-2.7, 1.56, 11.82], [-1.33, 0.77, 13.95], [-2.66, 1.55, 16.06], [-1.42, 0.74, 18.31], [-4.05, 3.89, 7.61], [-2.7, 3.12, 9.66], [-4.05, 3.89, 11.82], [-2.7, 3.12, 13.95], [-4.04, 3.93, 16.1], [-2.75, 3.08, 18.2], [-5.4, 6.23, 7.61], [-4.05, 5.45, 9.66], [-5.4, 6.23, 11.82], [-4.05, 5.45, 13.94], [-5.37, 6.2, 16.1], [-4.05, 5.45, 18.8], [-6.75, -5.46, 7.61], [-8.1, 3.12, 9.66], [-6.75, -5.46, 11.82], [-8.1, 3.14, 13.95], [-6.75, -5.46, 16.17], [-8.03, 3.07, 18.31], [-1.35, 3.89, 7.61], [-6.75, -3.9, 9.66], [-1.35, 3.89, 11.82], [-6.76, -3.91, 13.95], [-1.35, 3.89, 16.12], [-6.75, -3.81, 18.31], [-2.7, 6.23, 7.61], [-8.1, -1.56, 9.66], [-2.7, 6.23, 11.82], [-8.13, -1.57, 13.93], [-2.74, 6.23, 16.1], [-8.11, -1.47, 18.13], [-1.35, -0.78, 7.61], [-2.7, 7.79, 9.66], [-1.35, -0.78, 11.82], [-2.7, 7.79, 13.95], [-1.35, -0.78, 16.12], [-2.64, 7.76, 18.2], [-3.46, -0.89, 30.79], [-5.39, -0.0, 30.14], [-5.2, -2.12, 29.31], [-5.39, -0.0, 27.83], [-5.2, -2.12, 27.01], [-3.46, -0.89, 26.2], [-5.22, -2.1, 24.73], [-3.52, -0.91, 23.86], [-5.39, -0.0, 22.99], [-3.5, -0.88, 21.57], [-5.4, -0.0, 20.47], [-5.23, -2.31, 20.11], [-5.0, -4.23, 30.79], [-6.93, -3.34, 30.14], [-6.74, -5.45, 29.31], [-6.93, -3.34, 27.83], [-6.74, -5.46, 27.01], [-5.0, -4.23, 26.2], [-6.74, -5.45, 24.71], [-4.96, -4.21, 23.94], [-6.93, -3.33, 23.22], [-4.95, -4.22, 21.71], [-6.91, -3.39, 21.01], [-6.74, -5.45, 20.1], [-4.04, 5.46, 30.79], [-3.27, -3.01, 30.14], [-5.78, 4.23, 29.31], [-3.27, -3.01, 27.83], [-5.78, 4.23, 27.01], [-4.04, 5.45, 26.2], [-5.75, 4.21, 24.71], [-4.04, 5.45, 23.85], [-3.25, -2.99, 23.05], [-4.04, 5.46, 21.59], [-3.18, -2.96, 20.62], [-5.99, 4.21, 20.08], [-9.25, 1.78, 30.79], [-1.73, 0.33, 30.14], [-4.23, 7.57, 29.31], [-1.73, 0.33, 27.83], [-4.24, 7.57, 27.01], [-9.25, 1.78, 26.2], [-4.27, 7.56, 24.71], [-9.26, 1.73, 23.94], [-1.74, 0.34, 23.22], [-9.27, 1.73, 21.71], [-1.71, 0.38, 21.01], [-4.15, 7.77, 20.08], [-5.58, 2.12, 30.79], [-7.51, 3.0, 30.14], [-7.32, 0.89, 29.31], [-7.51, 3.0, 27.83], [-7.32, 0.89, 27.01], [-5.58, 2.11, 26.2], [-7.3, 0.9, 24.73], [-5.54, 2.08, 23.86], [-7.51, 2.99, 23.22], [-5.58, 2.08, 21.57], [-7.57, 3.0, 21.0], [-7.47, 1.01, 20.11], [-1.92, 2.45, 30.79], [-3.85, 3.34, 30.14], [-3.65, 1.22, 29.31], [-3.85, 3.34, 27.83], [-3.66, 1.22, 27.01], [-1.92, 2.45, 26.2], [-3.66, 1.2, 24.73], [-1.96, 2.48, 23.94], [-3.87, 3.35, 23.05], [-1.96, 2.49, 21.71], [-3.94, 3.4, 20.62], [-3.48, 1.29, 20.11], [-7.13, -1.22, 30.79], [-2.3, 6.68, 30.14], [-2.11, 4.56, 29.31], [-2.3, 6.68, 27.83], [-2.11, 4.56, 27.01], [-7.12, -1.23, 26.2], [-2.11, 4.6, 24.71], [-7.12, -1.17, 23.86], [-2.3, 6.65, 23.05], [-7.1, -1.2, 21.57], [-2.32, 6.57, 20.62], [-1.99, 4.38, 20.08]], "relaxed_positions_A": [[-5.4, -3.12, 7.61], [-4.05, -3.9, 9.66], [-5.4, -3.12, 11.82], [-4.05, -3.88, 13.96], [-5.42, -3.14, 16.07], [-4.04, -3.84, 18.18], [-6.75, -0.78, 7.61], [-5.4, -1.56, 9.66], [-6.75, -0.78, 11.82], [-5.41, -1.57, 13.94], [-6.77, -0.78, 15.98], [-5.41, -1.48, 18.01], [-8.1, 1.56, 7.61], [-6.75, 0.78, 9.66], [-8.1, 1.56, 11.82], [-6.76, 0.81, 13.94], [-8.1, 1.59, 16.07], [-6.66, 0.76, 18.01], [-4.05, -0.78, 7.61], [-2.7, -1.56, 9.66], [-4.05, -0.78, 11.82], [-2.68, -1.56, 13.94], [-4.03, -0.8, 15.98], [-2.75, -1.61, 18.12], [-5.4, 1.56, 7.61], [-4.05, 0.78, 9.66], [-5.4, 1.56, 11.82], [-4.02, 0.79, 13.94], [-5.38, 1.58, 15.98], [-4.09, 0.72, 18.01], [-6.75, 3.89, 7.61], [-5.4, 3.12, 9.66], [-6.75, 3.89, 11.82], [-5.4, 3.15, 13.94], [-6.75, 3.9, 16.12], [-5.33, 3.09, 18.12], [-2.7, 1.56, 7.61], [-1.35, 0.78, 9.66], [-2.7, 1.56, 11.82], [-1.33, 0.79, 13.99], [-2.66, 1.55, 16.07], [-1.42, 0.75, 18.31], [-4.05, 3.89, 7.61], [-2.7, 3.12, 9.66], [-4.05, 3.89, 11.82], [-2.7, 3.12, 13.96], [-4.04, 3.93, 16.1], [-2.74, 3.09, 18.18], [-5.4, 6.23, 7.61], [-4.05, 5.45, 9.66], [-5.4, 6.23, 11.82], [-4.04, 5.47, 13.97], [-5.37, 6.21, 16.1], [-4.04, 5.46, 18.72], [-6.75, -5.46, 7.61], [-8.1, 3.12, 9.66], [-6.75, -5.46, 11.82], [-8.1, 3.15, 13.98], [-6.75, -5.45, 16.17], [-8.03, 3.07, 18.3], [-1.35, 3.89, 7.61], [-6.75, -3.9, 9.66], [-1.35, 3.89, 11.82], [-6.76, -3.9, 13.98], [-1.35, 3.9, 16.12], [-6.74, -3.82, 18.3], [-2.7, 6.23, 7.61], [-8.1, -1.56, 9.66], [-2.7, 6.23, 11.82], [-8.12, -1.56, 13.95], [-2.73, 6.23, 16.1], [-8.1, -1.48, 18.12], [-1.35, -0.78, 7.61], [-2.7, 7.79, 9.66], [-1.35, -0.78, 11.82], [-2.7, 7.8, 13.96], [-1.35, -0.78, 16.12], [-2.64, 7.77, 18.18], [-3.48, -0.91, 30.84], [-5.41, -0.02, 30.19], [-5.22, -2.13, 29.36], [-5.41, -0.02, 27.88], [-5.22, -2.13, 27.07], [-3.48, -0.91, 26.25], [-5.22, -2.1, 24.78], [-3.51, -0.92, 23.89], [-5.4, -0.01, 23.03], [-3.49, -0.88, 21.6], [-5.38, -0.01, 20.42], [-5.23, -2.33, 20.12], [-5.02, -4.24, 30.84], [-6.95, -3.36, 30.19], [-6.76, -5.47, 29.36], [-6.95, -3.36, 27.88], [-6.76, -5.47, 27.07], [-5.02, -4.25, 26.25], [-6.75, -5.47, 24.76], [-4.97, -4.22, 23.97], [-6.94, -3.34, 23.26], [-4.93, -4.23, 21.73], [-6.89, -3.4, 21.03], [-6.74, -5.46, 20.11], [-4.06, 5.44, 30.84], [-3.29, -3.02, 30.19], [-5.79, 4.21, 29.36], [-3.29, -3.02, 27.88], [-5.8, 4.21, 27.07], [-4.06, 5.44, 26.25], [-5.75, 4.19, 24.76], [-4.05, 5.44, 23.89], [-3.25, -3.0, 23.08], [-4.04, 5.45, 21.63], [-3.17, -2.97, 20.6], [-6.0, 4.19, 20.09], [-9.27, 1.77, 30.84], [-1.75, 0.32, 30.19], [-4.25, 7.55, 29.36], [-1.75, 0.32, 27.88], [-4.26, 7.55, 27.07], [-9.27, 1.76, 26.25], [-4.28, 7.54, 24.77], [-9.25, 1.72, 23.97], [-1.75, 0.33, 23.26], [-9.27, 1.71, 21.74], [-1.7, 0.4, 21.03], [-4.15, 7.78, 20.09], [-5.6, 2.1, 30.84], [-7.53, 2.99, 30.19], [-7.34, 0.87, 29.36], [-7.53, 2.99, 27.88], [-7.34, 0.87, 27.07], [-5.6, 2.1, 26.25], [-7.29, 0.88, 24.78], [-5.55, 2.07, 23.88], [-7.52, 2.99, 23.26], [-5.58, 2.08, 21.59], [-7.58, 2.99, 21.02], [-7.48, 1.01, 20.12], [-1.94, 2.43, 30.84], [-3.87, 3.32, 30.19], [-3.67, 1.21, 29.36], [-3.87, 3.32, 27.88], [-3.68, 1.21, 27.07], [-1.94, 2.43, 26.25], [-3.67, 1.19, 24.78], [-1.97, 2.47, 23.98], [-3.89, 3.35, 23.07], [-1.97, 2.5, 21.74], [-3.93, 3.41, 20.6], [-3.46, 1.3, 20.12], [-7.15, -1.24, 30.84], [-2.32, 6.66, 30.19], [-2.13, 4.55, 29.36], [-2.32, 6.66, 27.88], [-2.13, 4.55, 27.07], [-7.14, -1.24, 26.25], [-2.12, 4.6, 24.77], [-7.12, -1.18, 23.89], [-2.31, 6.64, 23.07], [-7.1, -1.21, 21.6], [-2.32, 6.56, 20.6], [-1.97, 4.38, 20.09]], "largest_force_eV_per_A": 0.033}, "run_times": ["structure search with the learned potential PET-MAD and D3 (162 atoms): 258 s on 16 vCPUs (AMD EPYC).", "r²SCAN+rVV10 relaxation of a slab in our DFT code, 3 runs (78 to 162 atoms): 39 to 283 s each on 16 vCPUs (AMD EPYC).", "r²SCAN+rVV10 single point of a slab in our DFT code, 3 runs (78 to 162 atoms): 42 to 652 s each on 16 vCPUs (AMD EPYC)."]}